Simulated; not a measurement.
{"material": "A free film of tetragonal (P4₂/nmc) Hf0.5Zr0.5O2 with (100) faces, 8 layers of cations thick, in a 1×2 cell, at its crystal's own lattice, bare", "series": ["A free film of tetragonal (P4₂/nmc) Hf0.5Zr0.5O2 with (100) faces, 8 layers of cations thick, at its crystal's own lattice, bare. What changes is the cell, in which a larger one allows more reconstructions.", "A free film of a compound in the phase tetragonal (P4₂/nmc) with (100) faces, 8 layers of cations thick, in a 1×2 cell, at its crystal's own lattice, bare. What changes is the compound."], "method": "Plane-wave PAW DFT in VASP 6.6.1, with static nuclei and a 600 eV cutoff, on a neutral periodic film of Hf16Zr16O64 with 14 Å of vacuum and a dipole correction. It was cut from the crystal's r²SCAN+rVV10 structure (indexed on a cell of 3.580, 3.580 and 5.181 Å at 90.0°, 90.0° and 90.0°), with a face of 5.181 × 14.320 Å at 90.0°. Hf and Zr fill alternate planes, which cross the film. Energies are on a 2×1 k-mesh that is shifted off Γ. Levels are on a 2×1 one with Γ, which can miss a band's edge, and so are HSE06's energies, as differences from r²SCAN+rVV10's. One-shot HSE06 is HSE06's energy and levels on r²SCAN+rVV10's orbitals, without self-consistency. There is no vibrational energy, substrate or electrode. The learned potential PET-MAD, with an electrostatic term of ours, relaxed 357 arrangements of a face on 1 cut between the layers of cations, with the inside held, and then 60 whole films. It also relaxed 6 starts made from the forms that like films take at another thickness or strain, in a smaller cell or in a like compound, or from its own with Hf and Zr exchanged. This film comes from such a start. With steps from PET-MAD, r²SCAN+rVV10 relaxed 4 structures, and this is the lowest that keeps the phase. The others ended -0.58, -2.32 and -2.32 eV from it. One that only DFT keeps may have little or no barrier against leaving its phase. No larger cell was searched, and no other phase unless this film or a like one fell into it. Every atom was free, with no symmetry. The other functionals' values are single points on that structure and on its crystal's. By our own marks, a film keeps its phase if at most a twentieth of its middle layers' bonds break, as few are new, and as vectors they lie within 0.3 Å of the crystal's on average, and keep 40% of the differences between their lengths. A bond that moves by over 1.2 Å counts as broken.", "known_errors": ["r²SCAN+rVV10's bare surface energies, as means over Wulff shapes, against 17 measured on oxides, nearly all by calorimetry on powders: 28% off on average (our mark is 25%), and 7 are too large in size; the changes between them are 79% off (mark 50%), and 37 of 49 go the right way. This missed our marks. The measurements disagree too: monoclinic ZrO2 has 3.45 J/m² by its heat of solution (Radha et al., 2009), and 1.93 by that of adsorbing water (Drazin and Castro, 2015).", "r²SCAN+rVV10's shifts of the outer atoms, against 18 from diffraction on TiO2, Al2O3, MgO and ZnO: 64% off on average (our mark is 40%), and 12 are too large in size; 16 of 18 have the right sign. This missed our marks.", "The crystals' ionisation energies in HSE06, one-shot or self-consistent, against 9 from photoemission on oxides and GaN: 7% off on average (our mark is 10%), and 3 are too large in size; the changes between them are 71% off (mark 50%), and 24 of 27 go the right way. This missed our marks.", "A search with twice the effort, from another seed, found a lower form, by over 0.02 J/m², in 0 of 40 bare films that keep their phase. The largest gain was 0.00 J/m², or 0% of their mean surface energy.", "The records give the forms so found, but a film with no such start may have missed as much.", "In PBEsol, Quantum ESPRESSO's energies for each area differ from VASP's by 1.1% on average, in 82 of our bare films.", "On average over the 306 of our bare Hf0.5Zr0.5O2 films that had both, one-shot HSE06 differs from self-consistent HSE06 by 0.2% in the energy for each area, +0.05 eV (+0.6%) in the ionisation energy and +0.13 eV (+2.4%) in the gap."], "doubts": ["Some of these results are doubtful; see the notes after them."], "thickness_at_the_crystal's_density_nm": 1.43, "r²SCAN+rVV10_phase": "Of the 192 bonds that its middle has as cut, it has broken 6, and it has made 0 new. As vectors they lie 0.24 Å from the crystal's, and have 85% of the differences between their lengths. The coordination there is 6.7. So it keeps its phase. It is only metastable, as another film that was found lies 2.32 eV a cell (73 meV per cation) lower in r²SCAN+rVV10, at the same lattice. Of the 192 bonds that that one's middle has as cut, it has broken 24, and it has made 0 new. As vectors they lie 0.40 Å from the crystal's, and have 123% of the differences between their lengths. The coordination there is 6.4. So it has left its phase, as it was cut. Of the compound's crystals that we calculated, each turned and strained to fit, the nearest to its middle is tetragonal (P4₂/nmc), with the atoms a root-mean-square 0.22 Å off, and the next is polar orthorhombic (Pca2₁), at 0.45 Å. That is no close fit.", "energies": {"about": "The film's energy over that of its crystal, for the area of its two faces, so it's their mean.", "surface_energy_J_per_m2": {"r²SCAN+rVV10": 1.856, "r²SCAN": 1.599, "PBEsol": 1.499, "LDA": 1.765, "one-shot HSE06": 1.485, "spread_as_percent_of_the_main_value": 20}, "the_compound's_usual_phase": "monoclinic (P2₁/c)", "the_film's_energy_over_that_phase's_crystal_meV_per_cation": {"r²SCAN+rVV10": 631.8, "r²SCAN": 576.4, "PBEsol": 540.4, "LDA": 595.3, "one-shot HSE06": 555.3}, "its_own_crystal's_part_of_that_meV_per_cation": {"r²SCAN+rVV10": 94.5, "r²SCAN": 113.7, "PBEsol": 106.7, "LDA": 84.5, "one-shot HSE06": 125.5}}, "r²SCAN+rVV10_stress": {"about": "The film's stress beyond its crystal's, as the mean of its two faces. It's positive where a face would shrink, and x is along the cell's first axis.", "surface_stress_N_per_m": {"xx": -0.13, "yy": 8.35, "xy": 0.01}}, "levels_eV": {"the_top's_vacuum_over_the_bottom's": {"r²SCAN+rVV10": 0.38, "r²SCAN": 0.38, "PBEsol": 0.35, "LDA": 0.35}, "about_the_edges": "Against the vacuum beside each face. The film's own edges are its last filled and first empty levels, wherever in the film they lie. The crystal's edges are those of the bulk, placed by the mean potential at the middle layers' cations, so they leave out surface states and confinement.", "the_film's_own_edges": {"r²SCAN+rVV10": {"top": {"ionisation_energy": 6.11, "electron_affinity": 2.6}, "bottom": {"ionisation_energy": 5.73, "electron_affinity": 2.23}, "gap": 3.5}, "one-shot HSE06": {"top": {"ionisation_energy": 6.85, "electron_affinity": 2.15}, "bottom": {"ionisation_energy": 6.48, "electron_affinity": 1.78}, "gap": 4.7}}, "the_crystal's_edges": {"r²SCAN+rVV10": {"top": {"ionisation_energy": 7.12, "electron_affinity": 2.31}, "bottom": {"ionisation_energy": 6.74, "electron_affinity": 1.93}, "gap": 4.81}, "one-shot HSE06": {"top": {"ionisation_energy": 7.82, "electron_affinity": 1.8}, "bottom": {"ionisation_energy": 7.44, "electron_affinity": 1.43}, "gap": 6.01}}}, "r²SCAN+rVV10_structure": {"about": "Coordinations are Hoppe's effective ones, with their weighted bond lengths. An anion's charge is Bader's, with its hydrogens'. A face's anions are those down to 1.2 Å under its outer layer of cations.", "space_group_within_0.05_A": "P1", "its_cut_leaves_two_like_faces": true, "the_crystal": {"coordination": 6.7, "bond_A": 2.15, "bader_charge_e": 2.68, "anions": ["16 O on 4 cations at 2.22 Å, -1.34 e"]}, "layers_of_cations_from_the_top": {"coordination": [5.5, 6.4, 7.0, 6.5, 6.8, 6.4, 6.5, 5.6], "bond_A": [2.121, 2.136, 2.168, 2.147, 2.154, 2.141, 2.139, 2.115], "bader_charge_e": [2.61, 2.65, 2.68, 2.67, 2.68, 2.67, 2.65, 2.61]}, "spacings_between_them_A": [1.474, 2.001, 1.678, 1.93, 1.625, 2.13, 1.367], "their_changes_from_the_crystal's_percent": [-17.6, 11.8, -6.3, 7.8, -9.2, 19.0, -23.6], "each_face's_anions_and_any_foreign_ones_inside": {"top": ["2 O on 2 cations at 2.07 Å, -1.26 e", "6 O on 3 cations at 2.16 Å, -1.31 e"], "bottom": ["1 O on 2 cations at 2.04 Å, -1.25 e", "7 O on 3 cations at 2.16 Å, -1.31 e"]}, "cell_A": [[5.181, 0.0, 0.0], [0.0, 14.32, 0.0], [0.0, 0.0, 27.7]], "fractional_positions": {"O": "0.9073 0.0021 0.7468; 0.9038 0.5025 0.7453; 0.3288 0.2608 0.7359; 0.3271 0.7606 0.7358; 0.8567 0.7491 0.7273; 0.8584 0.2488 0.7272; 0.3515 0.4965 0.7231; 0.3517 0.9963 0.7226; 0.8194 0.8886 0.6669; 0.8212 0.3875 0.6666; 0.8252 0.1110 0.6654; 0.8224 0.6126 0.6653; 0.3258 0.1376 0.6629; 0.3231 0.6376 0.6628; 0.3220 0.3641 0.6597; 0.3193 0.8642 0.6594; 0.7125 0.7518 0.6047; 0.7171 0.2486 0.6047; 0.2400 0.5022 0.6046; 0.2352 0.0025 0.6043; 0.7478 0.5001 0.5935; 0.7440 0.0005 0.5929; 0.1964 0.7488 0.5885; 0.2025 0.2497 0.5885; 0.3153 0.8804 0.5361; 0.3116 0.1192 0.5355; 0.8025 0.6326 0.5346; 0.3064 0.3822 0.5343; 0.3043 0.6191 0.5342; 0.8101 0.3658 0.5336; 0.8157 0.8688 0.5325; 0.8083 0.1319 0.5325; 0.2141 0.2497 0.4727; 0.7073 0.4932 0.4711; 0.2048 0.7489 0.4692; 0.1989 0.9997 0.4689; 0.6997 0.7550 0.4686; 0.7092 0.9968 0.4682; 0.7191 0.2533 0.4675; 0.2018 0.5032 0.4654; 0.3029 0.3705 0.4105; 0.7682 0.6226 0.4097; 0.3010 0.8754 0.4096; 0.3016 0.1273 0.4078; 0.7960 0.1255 0.4012; 0.7943 0.3820 0.4002; 0.2751 0.6283 0.3996; 0.7916 0.8690 0.3994; 0.1830 0.4917 0.3433; 0.1743 0.7585 0.3395; 0.1396 0.0011 0.3387; 0.6411 0.2503 0.3385; 0.6480 0.0009 0.3372; 0.6772 0.7322 0.3366; 0.6811 0.5168 0.3354; 0.1284 0.2507 0.3353; 0.1457 0.6206 0.2799; 0.6421 0.8696 0.2736; 0.6470 0.3793 0.2736; 0.6435 0.1268 0.2713; 0.1716 0.1231 0.2704; 0.1788 0.3796 0.2689; 0.1720 0.8818 0.2678; 0.5880 0.6249 0.2532", "Zr": "0.0747 0.6198 0.7229; 0.0758 0.1186 0.7228; 0.5303 0.5008 0.6602; 0.5271 0.0015 0.6591; 0.0200 0.3736 0.5964; 0.0199 0.8749 0.5963; 0.5141 0.7522 0.5385; 0.5146 0.2505 0.5378; 0.9985 0.6272 0.4705; 0.0058 0.1271 0.4653; 0.4842 0.0010 0.4075; 0.4873 0.4974 0.4066; 0.9164 0.3790 0.3260; 0.9168 0.8729 0.3249; 0.3946 0.2517 0.2820; 0.4220 0.7406 0.2795", "Hf": "0.0895 0.8787 0.7211; 0.0910 0.3778 0.7209; 0.5720 0.7525 0.6778; 0.5737 0.2512 0.6777; 0.0212 0.6255 0.5975; 0.0184 0.1262 0.5956; 0.5159 0.4999 0.5344; 0.5177 0.0001 0.5329; 0.0013 0.3747 0.4654; 0.9945 0.8729 0.4638; 0.4978 0.2490 0.4095; 0.4919 0.7522 0.4067; 0.9840 0.6256 0.3456; 0.9010 0.1254 0.3262; 0.3894 0.0002 0.2826; 0.4153 0.5063 0.2813"}}, "notes_on_the_results": {"doubts": ["Any faces with which it leaves its phase are passed over, so its faces needn't be those that it has at other thicknesses.", "No barrier towards the lower film was calculated, so this one may only rest on a shoulder on the way there."]}, "run_times": ["a crystal's r²SCAN+rVV10 relaxation in VASP, with steps from PET-MAD, 6 runs (12 to 24 atoms): 246 to 776 s each on 16 vCPUs (AMD EPYC, Intel Xeon).", "a search of the faces with the learned potential PET-MAD, 4 runs (48 to 96 atoms): 225 to 1,094 s each on 16 vCPUs (AMD EPYC).", "a film's r²SCAN+rVV10 relaxation in VASP, with steps from PET-MAD, 6 runs (48 atoms): 523 to 2,118 s each on 16 vCPUs (AMD EPYC, Intel Xeon).", "a film's r²SCAN+rVV10 relaxation in VASP, with steps from PET-MAD, 5 runs (96 atoms): 651 to 2,303 s each on 32 vCPUs (AMD EPYC, Intel Xeon).", "relaxations with the learned potential PET-MAD, 5 runs (48 to 96 atoms): 81 to 374 s each on 8 vCPUs (AMD EPYC, Intel Xeon).", "a film's single points in VASP, in r²SCAN+rVV10, r²SCAN, PBEsol and the LDA, with Bader's charges by critic2 (96 atoms): 2,316 s on 32 vCPUs (Intel Xeon).", "a film's one-shot HSE06 single point in VASP, after one in r²SCAN+rVV10 (96 atoms): 1,258 s on 32 vCPUs (AMD EPYC).", "a crystal's single points in VASP, in r²SCAN+rVV10, r²SCAN, PBEsol and the LDA, with Bader's charges by critic2, 3 runs (12 to 24 atoms): 173 to 378 s each on 16 vCPUs (AMD EPYC).", "a crystal's one-shot HSE06 single point in VASP, after one in r²SCAN+rVV10 (24 atoms): 237 s on 16 vCPUs (Intel Xeon).", "a crystal's one-shot HSE06 single point in VASP, after one in r²SCAN+rVV10, 2 runs (12 atoms): 121 to 210 s each on 8 vCPUs (AMD EPYC, Intel Xeon)."]}